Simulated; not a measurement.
{"material": "Pm-3m MgAg(110) on P-3m1 Ag₂F(01-11)", "family": "joints between two conductors", "design": {"substrate": "Ag2F", "film": "MgAg", "fit": 1}, "method": "One abrupt interface between two stoichiometric slabs in vacuum, at 0 K, with the film strained to the substrate. Indices are on the axes of each space group's standard setting. Each crystal was relaxed beforehand in r²SCAN+rVV10 in VASP. The learned potential PET-MAD ranked its faces and endings, and with D3 chose the arrangement, and but for magnetic metals and some other magnets set the film's thinning and inner displacements and each slab's far face, which DFT holds as they are. r²SCAN+rVV10 in our DFT code (PAW, 480 eV, dipole correction) relaxed up to 6 Å on each side of the interface, and the same atoms of each slab alone, for up to three pairs of endings. The values are those of the pair with the highest work of separation less the cost of its two cuts, which is the potential's less what the bare slabs gain in DFT.", "check_against_measurements": {"summary": "The works were compared with published values for 30 pairs. The 6 pairs of solid elements, whose values rest on estimated surface energies, were 0.27 J/m² off (root mean square), but the 24 of a metal on a carbide, nitride or boride, mostly measured as liquid drops and then raised by 28% (the median by which the solid metals' calculated surface energies exceed their liquids' measured surface tensions), were 1.3 J/m² too high on average, and their differences hardly beat predicting none (1.15 against 1.26 J/m²). The work functions of 41 faces, nearly all of elements, were 0.31 eV off, and 0.11 eV too low on average. Works between other compounds, and the distance, are unchecked. About a fifth of the library was added after this comparison: most of its magnets, ordered alloys and semimetals, every crystal of over 24 atoms, and those with Pr, Nd or a noble gas.", "properties": {"work of separation": {"bar": "missed, with an error in a change of 1.18 J/m², against a bar of 0.45 and 1.44 for predicting no change", "least_change_taken_as_resolved": "1.45 J/m²"}, "contact potential": {"bar": "missed, with an error in a change of 0.41 eV, against a bar of 0.30 and 0.82 for predicting no change", "least_change_taken_as_resolved": "0.45 eV"}}}, "warnings": ["Nothing tests how far the two crystals would react in time, or whether this interface could be grown. Other faces, endings or oxygen contents can give very different values."], "caution": "Some of these results are doubtful; see the notes after them.", "substrate": {"formula": "Ag2F", "space_group": "P-3m1", "lattice_lengths_A": [2.97, 2.97, 5.714], "face": "(01-11)", "cells_in_the_ending": 1, "outer_planes_before_relaxing": "Ag₂F, Ag₂F at 2.4 Å", "on_the_relaxed_bare_face": "each element's outermost atom lies at a depth of 0.0 Å for F and 0.1 Å for Ag", "bare_work_function_eV": 4.75}, "film": {"formula": "MgAg", "space_group": "Pm-3m", "lattice_lengths_A": [3.286, 3.286, 3.286], "face": "(110)", "cells_in_the_ending": 1, "outer_planes_before_relaxing": "MgAg, MgAg at 2.3 Å", "on_the_relaxed_bare_face": "each element's outermost atom lies at a depth of 0.0 Å for Mg and 0.6 Å for Ag", "note": "The lattice lengths are the unstrained crystal's, and the bare levels the strained film's.", "bare_work_function_eV": 3.93}, "fit": "4 cells of MgAg(110) on 3 of Ag₂F(01-11), with [1-1-2] along [10-1-1], in 55.8 Å² and 85 atoms; the film is strained by −4.1% and −4.7% in the plane and +2.9% along its normal", "values": {"work_of_separation_J_per_m2": 2.03, "shortest_distance_across_A": 1.91, "contact_potential_eV": -0.82}, "standard_errors": {}, "definitions": {"work_of_separation_J_per_m2": "The energy to part the interface into two relaxed slabs, with the film still strained.", "shortest_distance_across_A": "The shortest distance between an atom of the substrate and one of the film.", "contact_potential_eV": "The film's work function less the substrate's, on the bare faces that join."}, "search": ["the learned potential PET-MAD, with D3's dispersion, relaxed 32 placings, and has a work of separation of 2.29 J/m² for this one", "Ag₂F ends, before relaxing and in one cell of its face, in Ag₂F, Ag₂F at 2.4 Å", "MgAg ends, before relaxing and in one cell of its face, in MgAg, MgAg at 2.3 Å"], "other_endings": [], "bonding": "shortest distance across 1.91 Å (Mg–F, the film's atom first); contacts within 1.17 times their covalent radii and 0.7 Å of both atoms' shortest: Mg–F 5.4 per nm² at 1.91–1.95 Å, Mg–Ag 10.7 per nm² at 2.74–2.94 Å, Ag–Ag 7.2 per nm² at 2.84–2.87 Å", "structure": {"cell_A": [[4.455, 6.266, 0.0], [-4.455, 6.266, 0.0], [0.0, 0.0, 35.84]], "symbols": "Ag F Ag Ag F Ag Ag F Ag Ag F Ag Ag F Ag Ag F Ag Ag F Ag Ag F Ag Ag F Ag Ag F Ag Ag F Ag Ag F Ag Ag F Ag Ag F Ag Ag F Ag Mg Ag Mg Ag Mg Ag Mg Ag Mg Ag Mg Ag Mg Ag Mg Ag Mg Ag Mg Ag Mg Ag Mg Ag Mg Ag Mg Ag Mg Ag Mg Ag Mg Ag Mg Ag Mg Ag Mg Ag", "substrate_atoms": 45, "positions_from_the_learned_potential_A": [[0.0, 12.35, 7.16], [1.49, 10.41, 7.01], [-0.01, 8.5, 7.23], [-2.97, 5.1, 9.47], [0.0, 9.47, 9.56], [1.48, 7.5, 9.59], [0.0, 10.33, 11.82], [1.48, 8.38, 11.88], [-0.0, 6.43, 11.94], [1.49, 9.29, 14.11], [-0.02, 7.35, 14.48], [-0.01, 11.72, 14.26], [-0.01, 8.42, 16.64], [-1.66, 6.52, 17.19], [-2.95, 4.44, 16.43], [1.49, 6.08, 7.16], [-1.48, 10.41, 7.01], [1.48, 2.23, 7.23], [2.97, 5.1, 9.47], [1.49, 3.2, 9.56], [-1.49, 7.5, 9.59], [1.48, 4.06, 11.82], [-1.48, 8.38, 11.88], [-2.97, 6.43, 11.94], [-1.45, 9.35, 14.14], [-2.96, 7.33, 14.37], [1.48, 5.44, 14.3], [1.49, 2.25, 16.4], [0.14, 0.25, 17.17], [3.04, 4.49, 16.65], [-1.48, 6.08, 7.16], [0.0, 4.15, 7.01], [-1.49, 2.23, 7.23], [0.0, 5.1, 9.47], [-1.48, 3.2, 9.56], [-0.01, 1.24, 9.59], [-1.48, 4.06, 11.82], [0.0, 2.11, 11.88], [2.97, 6.43, 11.94], [-0.03, 3.08, 14.14], [2.99, 7.35, 14.48], [-1.47, 5.45, 14.25], [-1.46, 2.15, 16.65], [1.48, 6.46, 16.9], [-0.07, 4.49, 16.64], [1.48, 3.31, 28.83], [-0.75, 8.0, 28.48], [-0.74, 9.57, 26.19], [-2.98, 8.0, 26.34], [1.48, 3.31, 23.88], [-0.75, 8.0, 23.88], [-0.76, 9.57, 21.63], [-2.98, 7.98, 21.23], [1.47, 3.36, 18.91], [-0.77, 8.04, 19.37], [-2.98, 6.44, 28.83], [-0.75, 4.87, 28.48], [-0.74, 6.44, 26.19], [-2.98, 4.87, 26.34], [-2.98, 6.44, 23.88], [-0.75, 4.87, 23.88], [-0.76, 6.44, 21.6], [-2.98, 4.89, 21.27], [-2.99, 6.45, 18.59], [-0.78, 4.85, 19.37], [1.48, 9.57, 28.83], [-0.75, 1.74, 28.48], [-0.74, 3.31, 26.19], [1.48, 8.0, 26.34], [1.48, 9.57, 23.88], [-0.75, 1.74, 23.88], [-0.75, 3.31, 21.62], [1.48, 7.99, 21.36], [1.47, 9.52, 18.92], [-0.75, 1.78, 19.38], [1.48, 6.44, 28.83], [-0.75, 11.14, 28.48], [3.71, 6.44, 26.19], [1.48, 4.87, 26.34], [1.48, 6.44, 23.88], [-0.75, 11.14, 23.88], [3.71, 6.44, 21.6], [1.47, 4.89, 21.36], [1.48, 6.44, 18.8], [-0.74, 11.11, 19.39]], "relaxed_positions_A": [[0.0, 12.35, 7.16], [1.49, 10.41, 7.01], [-0.01, 8.5, 7.23], [-2.97, 5.1, 9.47], [0.0, 9.47, 9.56], [1.48, 7.5, 9.59], [0.0, 10.33, 11.82], [1.48, 8.38, 11.88], [0.0, 6.43, 11.94], [1.48, 9.27, 14.08], [-0.03, 7.38, 14.45], [-0.01, 11.71, 14.25], [-0.04, 8.34, 16.72], [-1.65, 6.47, 16.96], [-2.97, 4.34, 16.4], [1.49, 6.08, 7.16], [-1.48, 10.41, 7.01], [1.48, 2.23, 7.23], [2.97, 5.1, 9.47], [1.49, 3.2, 9.56], [-1.49, 7.5, 9.59], [1.48, 4.06, 11.82], [-1.48, 8.38, 11.88], [-2.97, 6.43, 11.94], [-1.45, 9.35, 14.14], [-2.97, 7.36, 14.29], [1.48, 5.42, 14.29], [1.48, 2.24, 16.36], [0.15, 0.2, 16.94], [3.08, 4.46, 16.69], [-1.48, 6.08, 7.16], [0.0, 4.15, 7.01], [-1.49, 2.23, 7.23], [0.0, 5.1, 9.47], [-1.48, 3.2, 9.56], [-0.01, 1.24, 9.59], [-1.48, 4.06, 11.82], [0.0, 2.11, 11.88], [2.97, 6.43, 11.94], [-0.04, 3.09, 14.14], [3.0, 7.38, 14.44], [-1.48, 5.44, 14.25], [-1.45, 2.07, 16.73], [1.48, 6.38, 16.76], [-0.11, 4.46, 16.68], [1.47, 3.31, 29.0], [-0.75, 8.0, 28.64], [-0.75, 9.57, 26.36], [-2.98, 8.0, 26.5], [1.47, 3.3, 24.05], [-0.75, 8.0, 24.05], [-0.75, 9.57, 21.75], [-2.98, 7.97, 21.27], [1.47, 3.34, 18.89], [-0.77, 7.99, 19.45], [-2.98, 6.44, 29.0], [-0.75, 4.87, 28.64], [-0.75, 6.44, 26.36], [-2.98, 4.87, 26.5], [-2.98, 6.44, 24.05], [-0.75, 4.87, 24.05], [-0.76, 6.44, 21.76], [-2.98, 4.9, 21.27], [-2.98, 6.43, 18.38], [-0.77, 4.88, 19.44], [1.47, 9.57, 29.0], [-0.75, 1.74, 28.64], [-0.75, 3.3, 26.36], [1.47, 8.0, 26.5], [1.47, 9.57, 24.05], [-0.75, 1.74, 24.05], [-0.75, 3.31, 21.75], [1.47, 7.98, 21.34], [1.47, 9.52, 18.91], [-0.74, 1.72, 19.45], [1.47, 6.44, 29.0], [-0.75, 11.14, 28.64], [3.7, 6.44, 26.36], [1.47, 4.87, 26.5], [1.47, 6.44, 24.05], [-0.75, 11.14, 24.05], [3.71, 6.43, 21.76], [1.47, 4.89, 21.31], [1.48, 6.43, 18.66], [-0.74, 11.14, 19.44]], "largest_force_eV_per_A": 0.028}, "notes_on_the_results": {"warnings": ["In the joined cell, through much of the slab of MgAg, some distances between neighbours have changed by about 0.3 Å beyond any strain, so it may no longer have the structure that is named."]}, "run_times": ["structure search with the learned potential PET-MAD and D3 (85 atoms): 107 s on 16 vCPUs (Intel Xeon).", "r²SCAN+rVV10 relaxation of a slab in our DFT code, 3 runs (40 to 85 atoms): 25 to 232 s each on 16 vCPUs (AMD EPYC).", "r²SCAN+rVV10 single point of a slab in our DFT code, 3 runs (40 to 85 atoms): 71 to 229 s each on 16 vCPUs (AMD EPYC, Intel Xeon)."]}